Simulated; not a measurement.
{"formula": "TlOsF6", "space_group": "R-3m", "property": "altermagnetism and spin splitting", "method": {"name": "r²SCAN", "program": "dft", "known_error": "Its classing of a given order agreed with a second analysis for all 137 antiferromagnets in our tests, so it is as sure as the calculated order and structure."}, "notes": ["The values leave out spin–orbit coupling.", "The remaining notes are on the crystal's structure and ground state.", "With spin–orbit coupling a gap in r²SCAN is usually too narrow, so it needn't be nearer the real one than the gap without.", "The magnetic orders were compared without spin–orbit coupling, which is strong on Os, and can change which is lowest.", "r²SCAN can choose the wrong magnetic order, or give one to a crystal that really has none."], "caution": "The crystal's structure or ground state is in some doubt; see the notes after the results.", "values": {"is_altermagnet": false, "largest_spin_moment_within_a_sphere_μB": 1.41}, "structure": {"cell": {"a": 5.524, "c": 15.351}, "sites": [["Tl", "3a", 0, 0, 0], ["Os", "3b", 0, 0, 0.5], ["F", "18h", 0.1601, 0.8399, 0.4281]], "relaxed_in": "r²SCAN", "starting_structure": "a calculated one from the Alexandria database"}, "ground_state": {"method": "r²SCAN", "program": "dft", "energy_above_hull_meV_per_atom": 30, "magnetic_order": "antiferromagnetic"}, "notes_on_the_results": {"notes": ["In the calculated order, spins are opposed in 2/3 of the Os–Os pairs at 5.52 Å and in 1/3 at 6.03 Å. The real crystal's pattern can be another.", "It isn't an altermagnet, since a translation takes one spin's atoms to the other's, which makes the two spins' bands the same at every k-point. None of the orders that were searched is one.", "The remaining notes are on the crystal's structure and ground state.", "The crystal lies 30 meV per atom above another structure of this formula, one from our own calculations in space group R-3.", "Without a U, the gap in r²SCAN of a compound with moments on an open d shell can be several times too narrow."]}}